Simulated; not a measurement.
{"formula": "MoCr2PtN", "space_group": "P4/mmm", "property": "optical response and colour of a metal", "method": {"name": "r²SCAN", "program": "dft", "known_error": "In our tests on 21 metals, its reflectance near 633 nm missed the measured one by 4 percentage points in the median, but by 19 to 28 in copper, TiN and AuAl₂, and in an earlier test by 38 in VN."}, "notes": ["The spectrum is that of independent particles, without local fields or spin–orbit coupling. The free electrons' damping isn't calculated, but taken as 0.1 eV. The transitions between bands are smeared by 0.1 eV, and their lifetimes, which would smooth peaks and dips, are left out.", "A reflectance is a flat surface's at normal incidence, and the colour is that of its mirror reflection in daylight. They and ε are means over polarisations. The film is free-standing and has that mean ε, and the sunlight is AM1.5G. The sphere is far smaller than the wavelength, and a value for a range is a mean over photon energy. The dip is the lowest clear local minimum from 390 to 750 nm, and its place is only rough.", "These are the figures of the magnetic order that is given, and can change much with that order. The plasma energy and colour can be far off if the moments are false.", "The lowest plasmon is taken as the first energy at which ε₁ rises through zero with an ε₂ under 2, or under 5 if that zero is sharp. The strongest peak of energy loss can lie far higher. Over 8 eV ε₁ often grazes zero, so the plasmon can be many eV wide, and another zero could have counted. Its energy hasn't been tested against measurement.", "The remaining notes are on the crystal's structure and ground state.", "r²SCAN can give a metal moments that are too large, or that the real one lacks, and can choose the wrong order."], "structure": {"cell": {"a": 3.943, "c": 4.062}, "sites": [["Mo", "1a", 0, 0, 0], ["Cr", "2e", 0, 0.5, 0.5], ["Pt", "1c", 0.5, 0.5, 0], ["N", "1b", 0, 0, 0.5]], "relaxed_in": "r²SCAN", "starting_structure": "a calculated one from the Alexandria database"}, "values": {"unscreened_plasma_energy_of_free_electrons_eV": 4.69, "least_unscreened_plasma_energy_over_polarisations_eV": 4.54, "polarisation_of_plasmon_and_onset": "none, as they are those of the mean ε", "lowest_plasmon_eV": 12.28, "interband_onset_eV": null, "reflectance_percent": {"450 nm": 56, "550 nm": 52, "633 nm": 56, "650 nm": 57}, "permittivity_at_633_nm": {"ε1": -1.2, "ε2": 21}, "dip_in_reflectance": {"wavelength_nm": 400, "reflectance_percent": 48}, "interband_ε2": {"0.5 eV": 44, "0.75 eV": 43, "1 eV": 41, "1.25 eV": 30, "1.5 eV": 32, "2 eV": 20, "3 eV": 15, "5 eV": 9.7}, "plasmonic_quality_−ε1/ε2_at_633_nm": 0.06, "colour_CIELAB": {"L*": 78, "a*": 2, "b*": -2, "C*": 3}, "sunlight_absorbed_by_an_opaque_piece_percent": 41, "daylight_through_a_10_nm_film_percent": 22, "width_of_hyperbolic_range_eV": 0.0, "absorption_of_a_small_sphere_in_water_um2_per_um3": {"400 to 700 nm": 13, "700 to 1350 nm": 4.3}, "mean_interband_ε2_from_800_to_2500_nm": 38}, "ground_state": {"method": "r²SCAN", "program": "dft", "energy_above_hull_meV_per_atom": 117, "magnetic_order": "antiferromagnetic"}, "notes_on_the_results": {"notes": ["The free electrons' plasma energy is 4.69 eV (4.5 across c and 5.0 along c). The mean ε₁ first rises through zero at 1.21 eV, but with an ε₂ of 31 that is too damped to count as a plasmon. The lowest zero that is sharp, or has little loss, is the plasmon at 12.28 eV.", "The mean ε₂ of the transitions between bands is already over 1 at 0.3 eV, the lowest energy that is looked at, so no onset is given. A clear window, in which it stays under 1 just above the plasmon, is looked for only where the plasmon lies under 5 eV.", "The absorption of a small sphere of it in water has no strong, clear peak between 0.5 and 5 eV, but rises to 53 μm² per μm³ by 5 eV. The sphere's plasmon needs ε₁ near −3.5 and a small ε₂.", "From 2.03 eV to 2.66 eV, ε₁ is negative for one polarisation and positive for another, and that is the widest of several such stretches. But to count as hyperbolic it has to be larger in size than ε₂ in both, and no such range is 0.05 eV wide. Within that stretch it comes nearest at 2.51 eV, where ε is 4.5 + 24i across c and −3.4 + 18i along c."]}, "run_times": {"this_property": ["r²SCAN single point with independent-particle optics (5 atoms, 1,296 k-points, 648-point k-mesh for the optics, 75 bands, k·p interpolation between the k-points, spin-polarised): 1.8 min on 4 vCPUs (Intel Xeon)."]}}